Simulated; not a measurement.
{"formula": "GeS", "space_group": "Pnma", "property": "relaxed structure and ground state", "method": {"name": "PBEsol", "program": "VASP 6.6.1", "in_general": "The crystal is relaxed with density functional theory in VASP, a plane-wave PAW code, using PBEsol, a GGA functional, with spin. DFT starts from a learned potential's guess (PET-MAD or PET-OMat) where that lies near the starting structure, and from the starting structure too where the guess goes far. A few collinear magnetic orders are tried wherever a moment survives, and the relaxation keeps the starting symmetry unless such an order lowers it. All this is at 0 K, for perfectly ordered crystals, without zero-point energy, spin–orbit coupling, a Hubbard U or long-range dispersion forces. VASP gives the energies, forces and stresses, and our own optimiser moves the atoms and the cell, with the stress corrected for the finite cutoff."}, "values": {"volume_Å3_per_atom": 19.61, "density_g_per_cm3": 4.43, "formation_energy_eV_per_atom": -0.299, "band_gap_eV": 0.83, "least_direct_gap_eV": 1.06, "magnetic_order": "none"}, "structure": {"cell": {"a": 10.289, "b": 3.66, "c": 4.167}, "sites": [["Ge", "4c", 0.119, 0.25, 0.1208], ["S", "4c", 0.3522, 0.25, 1.0043]], "relaxed_in": "PBEsol", "starting_structure": "a measured one from the Crystallography Open Database", "before_relaxation": {"space_group": "Pnma", "cell": {"a": 10.47, "b": 3.641, "c": 4.297}, "sites": [["Ge", "4c", 0.122, 0.25, 0.127], ["S", "4c", 0.3491, 0.25, 0.9989]]}}, "measured": ["Measured at an unlisted temperature: a = 10.470 Å, b = 3.641 Å and c = 4.297 Å (Bissert and Hesse, Acta Crystallographica B 34, 1322, 1978; COD 2107064). The relaxed volume is 4.2% smaller. In the measured cell, the relaxed fractional coordinates put every atom within 0.05 Å of its measured place."], "notes_on_the_results": {"notes": ["Relaxed GeS: space group Pnma, 8 atoms in the primitive cell, 19.61 Å³ per atom, 4.43 g/cm³", "Neighbours: Ge has 3 S at 2.45 Å [GeS₃ trigonal pyramid]. S has 3 Ge at 2.45 Å. The shortest Ge–Ge distance is 3.22 Å.", "The strongest bonds, judged by their lengths, form layers, and the shortest contact between those is Ge–S at 3.16 Å.", "Formation energy: −0.299 eV per atom, from Ge (space group Fd-3m) and orthorhombic S₈ (space group Fddd).", "Magnetism: no moments survive from a start with parallel spins.", "Band gap (PBEsol): 0.83 eV, indirect, from a point near k = (0, 0.01, 0.31) to Γ. The least direct gap is 1.06 eV, at Γ. Here k is in the reciprocal axes of the conventional cell."]}, "run_times": {"this_calculation": ["VASP, PBEsol single point (8 atoms, 24 k-points, spin-polarised, light settings): 18 s on 16 vCPUs (Intel Xeon).", "The learned potential PET-OMat, finite-difference Hessian to precondition DFT's relaxation, 3 runs (8 atoms): 9 to 10 s each on 4 vCPUs (AMD EPYC), summing to 29 s.", "VASP, PBEsol relaxation, 3 runs (8 atoms): from 55 s (72 k-points, 4 steps) to 2.3 min (60 k-points, 8 steps) on 16 vCPUs (AMD EPYC), summing to 4.2 min.", "VASP, PBEsol single point with band energies (8 atoms, 120 k-points, bands at 216 k-points): 74 s on 16 vCPUs (Intel Xeon).", "Together these used 93 vCPU-minutes."]}}